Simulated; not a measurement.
{"formula": "Ce5Cm3N8", "space_group": "R-3m", "property": "electric field gradients and quadrupole couplings", "method": {"name": "r²SCAN", "program": "dft", "known_error": "In our tests on 74 crystals, none a known magnet or with a U, 83 quadrupole couplings lay typically 10% from the measured ones, but small ones can be far off, and in four salts with nearly degenerate d orbitals Fe's Mössbauer splittings were mostly 1.6 to 3 times too large."}, "notes": ["The gradients are for atoms at rest. Vzz is the tensor's principal value of largest size. A coupling is the size of eQVzz/h, for the isotope's tabulated quadrupole moment Q (Stone, IAEA, INDC(NDS)-0833, 2021). A site's number counts its element's sites in the structure's order.", "Spin–orbit coupling is left out, which can move the gradients at and beside Ce and Cm. In our tests it moved some heavy elements' by next to nothing, and Bi's in Bi₂Se₃ by over half.", "The remaining notes are on the crystal's structure and ground state.", "Nearly all the compounds of Cm from which the hull is built are copies of like elements' compounds, so a missing competing phase is likelier than usual.", "r²SCAN leaves the 4f electron of trivalent Ce at the Fermi level, which can make an insulator a metal. A partly filled 4f shell has several states in r²SCAN, and a calculation can end in one that is up to 0.1 eV per atom above the lowest.", "r²SCAN can give a metal moments that are too large, or that the real one lacks, and can choose the wrong order."], "caution": "The crystal's structure or ground state is in some doubt; see the notes after the results.", "values": {"sites": {"Ce1": {"Vzz_1e21_V_per_m2": null}, "Ce2": {"Vzz_1e21_V_per_m2": null}, "Ce3": {"Vzz_1e21_V_per_m2": null}, "Cm": {"Vzz_1e21_V_per_m2": null}, "N1": {"Vzz_1e21_V_per_m2": 0.19, "asymmetry": 0.0, "Vzz_axis": "along c", "isotope": "14N", "quadrupole_coupling_size_MHz": 0.096, "highest_NQR_line_MHz": 0.072}, "N2": {"Vzz_1e21_V_per_m2": -0.41, "asymmetry": 0.32, "Vzz_axis": "towards a neighbouring Ce", "isotope": "14N", "quadrupole_coupling_size_MHz": 0.205, "highest_NQR_line_MHz": 0.17}}}, "structure": {"cell": {"a": 7.158, "c": 17.56}, "sites": [["Ce", "3a", 0, 0, 0], ["Ce", "3b", 0, 0, 0.5], ["Ce", "9d", 0.5, 0, 0.5], ["Cm", "9e", 0.5, 0, 0], ["N", "6c", 0, 0, 0.2485], ["N", "18h", 0.1661, 0.8339, 0.0837]], "relaxed_in": "r²SCAN", "starting_structure": "a guess, made by putting other elements into another crystal's structure, with its cell estimated from like compounds, by learned potentials and a fit to DFT's volumes"}, "ground_state": {"method": "r²SCAN", "program": "dft", "energy_above_hull_meV_per_atom": 5, "magnetic_order": "antiferromagnetic", "kind_of_order_is_decided_in_this_method": false}, "notes_on_the_results": {"notes": ["In 10²¹ V/m², Vzz comes out as −0.5 (asymmetry 0.00) at Ce1, +0.56 (asymmetry 0.00) at Ce2, −1.55 (asymmetry 0.21) at Ce3 and +2.07 (asymmetry 0.67) at Cm. That isn't given as a value, since the f shell may be partly filled, and this calculation can't be relied on for which of its orbitals are filled.", "By Löwdin's projections, N1's p orbital along the axis of Vzz holds 1.36 electrons, and the two across it 1.37 each on average; N2's p orbital along the axis of Vzz holds 1.37 electrons, and the two across it 1.36 each on average. These counts move charge from anions to cations, so they compare only between sites with like neighbours, and to about 0.03 electron. In our tests an imbalance of under 0.2 electron followed the gradient poorly.", "The gradients are those of the magnetic state, whose order, uneven filling of the orbitals or slight distortion can give a site a gradient or an asymmetry that the structure's symmetry forbids. Where it makes a site's atoms differ, the largest is given. Vzz runs from +0.155 to +0.194 at N1. An NQR line leaves out the hyperfine field of that order, which would split it.", "The remaining notes are on the crystal's structure and ground state.", "The magnetic order is undecided, since the lowest states are too close to rank with confidence."]}, "run_times": {"this_property": ["r²SCAN single point with electric field gradients, 2 runs (32 atoms, spin-polarised): 2.0 min (108 k-points) and 2.9 min (196 k-points) on 16 vCPUs (Intel Xeon).", "r²SCAN single point (32 atoms, 196 k-points, spin-polarised): 1.9 min on 16 vCPUs (AMD EPYC).", "Together these used 1.8 vCPU-hours."]}}